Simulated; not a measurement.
{"material": "amorphous SiO₂/largely crystalline HfO₂ with an oxide layer of 75% Ba and 25% Sr", "family": "dipole layers between amorphous silica and largely crystalline hafnia", "design": {"dopant": "Sr", "codopant": "Ba", "share": 75}, "added_cations_1e14_per_cm2": {"Ba": 5.44, "Sr": 1.81}, "method": "Learned potentials made this structure. NEP89 quenched the two films, and PET-MAD relaxed them, and then, with every mass set to 25 u, melted the middle of the stack at 5000 K, held it at 3200 K for 4.5 ps, cooled it to 1400 K in 9 ps and then to 100 K, and relaxed it. r²SCAN at 500 eV (PAW, Γ point, dipole correction) then relaxed it for up to 12 steps, towards 0.12 eV/Å. Atoms tagged 0 stayed where the potentials put them, and those tagged 2 moved as one body. The undoped stacks' and crystalline oxides' values were calculated beforehand in the DFT code, with the same PAW files. A threshold shift is the vacuum step of a blank, which is the same stack with a layer of HfO₂, less this stack's.", "check_against_measurements": "This method missed its check: for six elements, differences between mean shifts were 0.32 V off, where 0.25 was allowed and predicting no change gives 0.44. That supports a large change's direction, and not its size. The other quantities are unchecked. No measured shift was compared for Ba. Measured with Sr alone, in other stacks: the most negative of five caps of unknown dose (Kirsch et al., Applied Physics Letters, 2008), whose shifts were 0.25 to 0.6 V in size (Sivasubramani et al., VLSI Symposium 2007).", "limits": "There is no silicon channel, gate metal or fixed charge, and the layer was put at the interface by hand. The potentials have no explicit long-range electrostatics. PET-MAD's energies favour large dipoles more than r²SCAN's do, so it probably exaggerates differences between layers. The slab's free faces can set its gap. The melt's height is fixed by an assumed volume for each oxide, which the added thickness mostly repeats.", "note": "This is one small glass. Its step scatters from glass to glass by 0.6 to 1.2 V, depending on the layer, so only the mean of many is a prediction. A state's shares are as the DFT code divides it among the atoms, and another division would give other shares.", "zero_of_the_shifts": "The blank only adds HfO₂ to HfO₂, which should shift nothing, yet its vacuum step lies 0.26 ± 0.05 V from that of the stack with no layer, for an unknown cause. So the zero of these shifts is unsure by about that much, and those from the blank were mostly more negative than the measured ones.", "threshold_shift_of_all_cells_V": {"mean": -1.369, "standard_error": 0.078, "cells": 128, "mean_from_the_stack_with_no_layer": -1.104}, "r2SCAN": {"vacuum_step_hafnia_less_silica_eV": 0.571, "slab_gap_eV": 3.239, "highest_filled_state_shares": {"O": 0.95, "Si": 0.0, "Hf": 0.04, "Sr": 0.0, "Ba": 0.0}, "lowest_empty_state_shares": {"O": 0.64, "Si": 0.12, "Hf": 0.01, "Sr": 0.05, "Ba": 0.18}, "threshold_shift_V": -2.467, "largest_force_left_eV_per_angstrom": 0.75, "dopants": {"Ba": {"effective_coordination_number": 4.42, "oxygen_bond_angstrom": 2.6, "share_of_its_oxygens_on_Si": 0.47, "share_of_its_oxygens_on_Hf": 0.53}, "Sr": {"effective_coordination_number": 4.89, "oxygen_bond_angstrom": 2.494, "share_of_its_oxygens_on_Si": 0.64, "share_of_its_oxygens_on_Hf": 0.36}}, "Si_O_Si_bridges": 44, "oxygens_on_one_Si": 8, "O_O_bonds": 0}, "structure_from_the_learned_potentials": {"cell_angstrom": [10.5, 10.5, 30.0], "elements": "O O O O Si Si O Si Si Si Si O O Si O O O O Si O O O Si O O O Si Si O Si Si Si Si O O O O Si O O O Si O Si O O O O Si O O O O O O Si Si O Si O O O O O Si O O O O Si O O Hf O O O O O O O O O O O O O O Hf O Hf O Hf O O Hf O O O O O Hf Hf O Hf O O O O O Hf O Hf Hf Hf O Hf O Hf O Hf O O O O O O Hf Hf Hf O Hf O O O Hf Hf Hf O O O O Hf Hf O O Sr Sr Ba Ba O O Ba O Ba O O Ba O Ba O", "tags": "1110011010111111010010010010010001010111011110111000001101001110101001011121111211222112221122121211212122222221122212121212111222121121211211121111111111111111", "positions_angstrom": [[1.639, 3.618, 11.097], [0.007, 7.156, 13.425], [0.72, 4.674, 13.364], [1.158, 9.436, 7.525], [10.282, 9.322, 8.331], [7.472, 5.883, 12.402], [3.297, 6.056, 13.529], [3.871, 9.848, 6.839], [1.076, 3.285, 12.606], [7.702, 5.45, 6.791], [4.195, 0.058, 9.687], [3.189, 0.241, 13.569], [0.907, 6.075, 11.116], [9.199, 8.132, 13.556], [4.401, 6.832, 11.298], [10.152, 2.539, 12.528], [6.388, 6.367, 6.592], [0.899, 10.421, 12.223], [8.786, 3.986, 9.184], [4.925, 8.612, 6.669], [10.27, 4.535, 9.383], [4.45, 1.598, 9.161], [5.206, 7.167, 7.352], [9.065, 0.81, 11.064], [5.641, 7.363, 8.917], [8.546, 9.056, 5.751], [3.52, 1.75, 14.103], [4.771, 2.083, 7.648], [7.656, 3.997, 6.056], [1.156, 4.829, 10.088], [1.164, 9.407, 5.913], [3.706, 4.853, 8.248], [9.131, 0.048, 6.154], [4.8, 4.981, 9.544], [3.899, 6.18, 7.312], [8.296, 3.316, 10.594], [9.299, 10.493, 7.784], [8.733, 2.253, 11.754], [9.182, 8.816, 14.961], [6.432, 4.962, 13.12], [9.624, 7.906, 7.871], [10.098, 10.081, 11.324], [4.982, 2.289, 13.481], [6.534, 1.975, 14.175], [5.512, 9.899, 10.195], [0.422, 7.996, 5.505], [3.095, 0.188, 10.911], [6.904, 6.287, 10.908], [5.468, 6.4, 10.16], [3.931, 3.467, 7.416], [6.352, 2.299, 7.515], [4.395, 0.877, 6.604], [0.125, 0.099, 5.448], [2.744, 9.601, 5.655], [7.817, 7.26, 13.302], [2.495, 10.05, 12.251], [9.46, 7.758, 6.235], [9.2, 9.054, 12.207], [7.792, 2.586, 6.862], [8.871, 6.288, 6.015], [9.029, 5.396, 12.134], [7.533, 2.078, 12.81], [6.501, 0.426, 14.58], [8.246, 1.367, 5.872], [3.866, 7.358, 12.804], [8.867, 2.793, 8.073], [4.971, 8.143, 13.634], [2.251, 5.004, 8.946], [7.91, 5.144, 8.396], [0.044, 5.854, 12.478], [3.472, 9.816, 8.427], [0.002, 9.415, 9.925], [1.779, 2.421, 19.299], [2.656, 8.455, 12.437], [1.375, 9.436, 24.549], [6.909, 9.644, 17.163], [8.369, 0.809, 18.896], [0.635, 0.752, 18.769], [3.117, 7.546, 18.87], [6.618, 5.937, 24.552], [3.061, 9.45, 20.765], [5.833, 7.67, 18.78], [1.69, 7.685, 22.733], [9.433, 9.44, 24.5], [9.429, 5.945, 24.507], [2.43, 9.489, 17.066], [0.359, 2.41, 20.747], [5.47, 0.688, 24.121], [4.22, 4.195, 22.539], [8.062, 5.941, 23.03], [5.559, 9.434, 20.568], [4.432, 7.641, 20.367], [4.22, 0.688, 22.534], [6.946, 4.19, 22.736], [7.066, 5.974, 19.095], [6.945, 0.689, 22.736], [5.83, 4.045, 18.833], [4.176, 5.948, 24.498], [0.529, 3.986, 18.761], [3.111, 4.131, 18.817], [5.474, 4.189, 24.124], [4.458, 0.695, 20.447], [6.944, 7.689, 22.739], [4.41, 4.217, 20.417], [1.693, 0.688, 22.732], [9.472, 0.689, 22.546], [9.432, 2.439, 24.501], [6.619, 9.439, 24.552], [1.69, 4.192, 22.727], [2.808, 9.437, 23.016], [4.177, 9.44, 24.489], [9.755, 0.652, 20.404], [1.853, 9.428, 18.978], [0.227, 0.687, 24.127], [9.471, 4.192, 22.547], [5.47, 7.688, 24.125], [3.067, 5.881, 20.858], [0.228, 4.188, 24.128], [8.334, 5.888, 20.841], [0.225, 7.686, 24.131], [0.346, 9.458, 20.581], [1.374, 5.934, 24.55], [8.33, 9.481, 20.852], [1.375, 2.441, 24.544], [5.584, 5.908, 20.557], [3.044, 2.472, 20.902], [7.022, 2.445, 19.437], [2.81, 5.939, 23.019], [8.06, 9.439, 23.028], [4.177, 2.44, 24.488], [9.731, 4.182, 20.431], [6.619, 2.439, 24.548], [5.842, 0.841, 18.884], [3.185, 0.863, 18.89], [8.062, 2.439, 23.027], [9.767, 7.714, 20.364], [2.809, 2.44, 23.014], [5.578, 2.463, 20.831], [8.335, 2.445, 20.948], [9.472, 7.686, 22.546], [0.6, 7.777, 18.739], [1.781, 5.945, 18.93], [7.042, 9.395, 19.154], [4.219, 7.688, 22.536], [3.576, 2.004, 15.649], [4.318, 4.292, 12.17], [4.513, 0.161, 16.899], [8.698, 0.496, 16.33], [4.868, 4.259, 16.526], [0.341, 5.918, 20.442], [1.444, 5.792, 16.972], [9.543, 4.733, 16.723], [6.978, 2.88, 15.405], [6.552, 7.72, 15.756], [7.152, 5.743, 17.072], [8.348, 7.693, 18.931], [1.819, 7.709, 15.556], [8.369, 4.072, 18.911], [6.523, 9.698, 12.29], [2.372, 2.664, 13.324]]}, "structure_after_r2SCAN": {"cell_angstrom": [10.5, 10.5, 30.0], "elements": "O O O O Si Si O Si Si Si Si O O Si O O O O Si O O O Si O O O Si Si O Si Si Si Si O O O O Si O O O Si O Si O O O O Si O O O O O O Si Si O Si O O O O O Si O O O O Si O O Hf O O O O O O O O O O O O O O Hf O Hf O Hf O O Hf O O O O O Hf Hf O Hf O O O O O Hf O Hf Hf Hf O Hf O Hf O Hf O O O O O O Hf Hf Hf O Hf O O O Hf Hf Hf O O O O Hf Hf O O Sr Sr Ba Ba O O Ba O Ba O O Ba O Ba O", "tags": "1110011010111111010010010010010001010111011110111000001101001110101001011121111211222112221122121211212122222221122212121212111222121121211211121111111111111111", "positions_angstrom": [[1.618, 3.609, 11.076], [-0.023, 7.256, 13.278], [0.783, 4.763, 13.309], [1.158, 9.436, 7.525], [10.282, 9.322, 8.331], [7.515, 5.926, 12.367], [3.357, 6.073, 13.612], [3.871, 9.848, 6.839], [1.1, 3.328, 12.609], [7.702, 5.45, 6.791], [4.388, 0.013, 9.602], [3.162, 0.232, 13.613], [0.917, 6.105, 11.045], [9.166, 8.204, 13.539], [4.319, 6.794, 11.267], [10.141, 2.618, 12.58], [6.388, 6.367, 6.592], [1.082, 10.579, 11.982], [8.786, 3.986, 9.184], [4.925, 8.612, 6.669], [10.278, 4.522, 9.346], [4.45, 1.598, 9.161], [5.206, 7.167, 7.352], [9.193, 0.935, 10.954], [5.641, 7.363, 8.917], [8.546, 9.056, 5.751], [3.506, 1.731, 14.144], [4.771, 2.083, 7.648], [7.656, 3.997, 6.056], [1.154, 4.823, 10.073], [1.164, 9.407, 5.913], [3.706, 4.853, 8.248], [9.131, 0.048, 6.154], [4.797, 4.958, 9.514], [3.899, 6.18, 7.312], [8.283, 3.371, 10.593], [9.299, 10.493, 7.784], [8.76, 2.3, 11.734], [9.068, 8.525, 15.073], [6.587, 5.053, 13.285], [9.624, 7.906, 7.871], [10.165, 10.19, 11.306], [5.019, 2.25, 13.666], [6.654, 1.811, 14.132], [5.849, 9.961, 9.779], [0.422, 7.996, 5.505], [3.542, 0.008, 11.021], [6.825, 6.161, 10.894], [5.411, 6.375, 10.146], [3.931, 3.467, 7.416], [6.352, 2.299, 7.515], [4.395, 0.877, 6.604], [0.125, 0.099, 5.448], [2.744, 9.601, 5.655], [7.813, 7.414, 13.044], [2.6, 10.025, 12.243], [9.46, 7.758, 6.235], [9.298, 9.375, 12.415], [7.792, 2.586, 6.862], [8.871, 6.288, 6.015], [9.056, 5.425, 12.088], [7.47, 2.073, 12.665], [6.634, 0.246, 14.359], [8.246, 1.367, 5.872], [3.814, 7.369, 12.794], [8.867, 2.793, 8.073], [4.978, 8.216, 13.451], [2.251, 5.004, 8.946], [7.91, 5.144, 8.396], [0.064, 5.913, 12.413], [3.472, 9.816, 8.427], [-0.062, 9.383, 9.937], [0.719, 2.134, 19.355], [2.571, 8.425, 12.452], [0.309, 9.139, 24.562], [5.962, 9.38, 17.114], [7.315, 0.514, 18.94], [-0.456, 0.486, 18.771], [2.089, 7.32, 18.857], [5.551, 5.641, 24.564], [2.005, 9.159, 20.791], [4.788, 7.404, 18.811], [0.623, 7.389, 22.745], [8.366, 9.144, 24.512], [8.363, 5.648, 24.519], [1.302, 9.351, 17.089], [-0.705, 2.126, 20.769], [4.404, 0.391, 24.133], [3.153, 3.898, 22.552], [6.995, 5.644, 23.042], [4.516, 9.154, 20.582], [3.4, 7.382, 20.386], [3.153, 0.391, 22.547], [5.879, 3.893, 22.749], [5.988, 5.688, 19.09], [5.878, 0.392, 22.748], [4.768, 3.774, 18.859], [3.109, 5.651, 24.51], [-0.503, 3.743, 18.791], [2.072, 3.788, 18.896], [4.407, 3.893, 24.136], [3.409, 0.403, 20.481], [5.877, 7.393, 22.751], [3.387, 3.908, 20.464], [0.626, 0.391, 22.745], [8.406, 0.393, 22.558], [8.365, 2.142, 24.513], [5.552, 9.143, 24.564], [0.624, 3.895, 22.739], [1.741, 9.14, 23.028], [3.11, 9.144, 24.502], [8.681, 0.367, 20.44], [0.801, 9.139, 19.026], [-0.839, 0.391, 24.14], [8.405, 3.895, 22.56], [4.403, 7.392, 24.137], [1.998, 5.602, 20.83], [-0.839, 3.892, 24.14], [7.27, 5.62, 20.827], [-0.841, 7.39, 24.143], [-0.71, 9.152, 20.537], [0.308, 5.638, 24.563], [7.28, 9.159, 20.834], [0.308, 2.145, 24.556], [4.52, 5.63, 20.57], [1.997, 2.163, 20.93], [5.964, 2.158, 19.424], [1.744, 5.643, 23.031], [6.993, 9.143, 23.041], [3.111, 2.144, 24.501], [8.657, 3.902, 20.447], [5.552, 2.142, 24.56], [4.792, 0.529, 18.903], [2.112, 0.561, 18.93], [6.996, 2.142, 23.039], [8.687, 7.402, 20.361], [1.742, 2.144, 23.026], [4.54, 2.164, 20.837], [7.273, 2.161, 20.943], [8.406, 7.39, 22.558], [-0.427, 7.422, 18.707], [0.762, 5.646, 19.031], [5.994, 9.111, 19.123], [3.153, 7.391, 22.549], [3.345, 1.921, 15.688], [4.499, 4.321, 12.385], [3.514, -0.126, 16.992], [8.255, 0.124, 16.58], [3.465, 4.346, 16.744], [-0.723, 5.635, 20.499], [0.868, 5.379, 17.017], [8.445, 4.428, 16.717], [7.359, 2.571, 15.336], [6.273, 7.488, 15.605], [6.011, 5.477, 17.059], [7.327, 7.394, 18.86], [1.089, 7.411, 15.789], [7.312, 3.798, 18.91], [6.516, 9.678, 12.067], [2.428, 2.715, 13.31]]}, "run_times": ["melt and quench of 2 cells with the learned potential PET-MAD, 64 runs (160 atoms): 3,698 to 8,943 s each on 4 vCPUs (AMD EPYC, Intel Xeon).", "r²SCAN relaxation, 128 runs (160 atoms): 133 to 767 s each on 16 vCPUs (AMD EPYC, Intel Xeon).", "HSE06 single point, 4 runs (160 atoms): 456 to 1,087 s each on 16 vCPUs (AMD EPYC, Intel Xeon)."]}